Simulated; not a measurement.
{"formula": "VCrC", "space_group": "Fdd2", "property": "magnetic moments under pressure", "method": {"name": "r²SCAN, from cells of slightly less and more volume with the shape and atoms relaxed, at 0 K", "program": "dft", "known_error": "In our tests of r²SCAN on three strongly magnetic metals, the net moment's fall with pressure was within 12% of the measured one in two of them, but three times too small in YFe₂, and in 29 crystals whose d ln m/d ln V was 1 or more, another meta-GGA found no magnetic order in half, and typically differed by a factor of two in the rest."}, "notes": ["r²SCAN can give V, Cr or Mn moments that are too large, or that the real metal lacks, and may then make it far too soft. In one test, on ten metals in which a third or more of the atoms were of those elements and had at least 1 μB, three bulk moduli were 24 to 43% below the measured ones, and the rest within 18%.", "The remaining notes are on the crystal's structure and ground state.", "r²SCAN puts the magnetic metals Cr, Fe and Co too low in energy beside many of their compounds, so one that has been made can seem unstable, most of all where that element is among its competing phases.", "r²SCAN can give a metal moments that are too large, or that the real one lacks, and can choose the wrong order."], "structure": {"cell": {"a": 8.854, "b": 9.872, "c": 5.708}, "sites": [["V", "16b", 0.1202, 0.0763, 0], ["Cr", "16b", 0.1205, 0.0757, 0.4949], ["C", "16b", 0.0003, 0.2468, 0.4982]], "relaxed_in": "r²SCAN", "starting_structure": "a calculated one from the Alexandria database"}, "values": {"log_moment_slope_with_log_volume": 6.43, "hydrostatic_bulk_modulus_GPa": 182}, "ground_state": {"method": "r²SCAN", "program": "dft", "energy_above_hull_meV_per_atom": 132, "magnetic_order": "antiferromagnetic"}, "notes_on_the_results": {"notes": ["With 2% less and more volume (steps of 0.02 in ln V), and the shape and atoms relaxed, in the same magnetic order, the pressure changes by +3.88 and −3.41 GPa, which is a bulk modulus of 182 GPa. Each 1% of volume changes a by 0.36%, b by 0.26% and c by 0.38%.", "The integral of the spin density's size, which is 0.63 μB per atom, changes by −13.07% when squeezed and by +12.63% when stretched, so d ln m/d ln V is 6.43."]}, "run_times": {"this_property": ["r²SCAN relaxation in a fixed cell, 6 runs (12 atoms, 720 k-points, spin-polarised): from 57 s (2 steps) to 3.2 min (4 steps) on 16 vCPUs, summing to 12 min."]}}